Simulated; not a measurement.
{"formula": "PbHfV2O8", "space_group": "P-3m1", "property": "effective masses", "method": {"name": "r²SCAN without spin–orbit coupling or phonons, as the bare bands' conductivity masses, averaged over each edge's carriers at 300 K", "program": "The DFT code and BoltzTraP2 26.3.1", "known_error": "Without spin–orbit coupling, masses in compounds of Tl, Pb, Bi, Po or At can be far off, and in our tests on two lead chalcogenides were about four times the measured ones or more."}, "notes": ["A carrier's mass is the harmonic mean over directions.", "The distance to the next band is the least at one k-point, among the states within 0.1 eV of the edge.", "Spin–orbit coupling on its heavy atoms can change the masses markedly.", "The remaining notes are on the crystal's structure and ground state.", "In our tests on thirteen oxides of pentavalent V, the gap in r²SCAN was from 13% narrower than the measured one to 30% wider, and more often wider.", "With spin–orbit coupling a gap in r²SCAN is usually too narrow, so it needn't be nearer the real one than the gap without."], "caution": "Some of these results are doubtful; see the notes after them.", "values": {"electron_mass_mₑ": 1.7, "electron_masses_by_direction_mₑ": {"in the ab plane": 1.2, "along c": 27}, "electron_density_of_states_mass_mₑ": 5.7, "effective_density_of_conduction_states_at_300_K_per_cm3": 3.5e+20, "conduction_bottom_at": "A", "distance_to_the_next_conduction_band_eV": 0.0, "hole_mass_mₑ": 1.9, "hole_masses_by_direction_mₑ": {"in the ab plane": 2.6, "along c": 1.2}, "hole_density_of_states_mass_mₑ": 5.9, "effective_density_of_valence_states_at_300_K_per_cm3": 3.6e+20, "valence_top_at": "H", "distance_to_the_next_valence_band_eV": 0.06}, "structure": {"cell": {"a": 5.624, "c": 6.876}, "sites": [["Pb", "1a", 0, 0, 0], ["Hf", "1b", 0, 0, 0.5], ["V", "2d", "1/3", "2/3", 0.231], ["O", "2d", "1/3", "2/3", 0.9941], ["O", "6i", 0.1639, 0.8361, 0.3099]], "relaxed_in": "r²SCAN", "starting_structure": "a calculated one from the Alexandria database"}, "ground_state": {"method": "r²SCAN", "program": "dft", "energy_above_hull_meV_per_atom": 29, "magnetic_order": "none"}, "notes_on_the_results": {"notes": ["The conduction band comes within 0.02 eV of its bottom at Γ too.", "Two bands meet at the conduction bottom, to within 5 meV.", "The valence band comes within 0.02 eV of its top at Γ too.", "HSE06 puts a band edge in another valley, so the masses may differ from these."]}, "run_times": {"this_property": ["r²SCAN single point with band energies, 3 runs (12 atoms, 4×4×4 k-mesh): from 6 s (bands at 1 k-point) to 21 s (bands at 66 k-points) on 4 vCPUs (Intel Xeon), summing to 40 s.", "r²SCAN single point with band energies, 4 runs (12 atoms, 4×4×4 k-mesh): from 9 s to 16 s (both of those: bands at 320 k-points) on 16 vCPUs (Intel Xeon), summing to 47 s.", "BoltzTraP2, band interpolation and Boltzmann transport (12 atoms, 10 bands, 557 irreducible k-points): 17 s on 4 vCPUs (Intel Xeon).", "Together these used 16 vCPU-minutes."]}}